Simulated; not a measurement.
{"formula": "Be2B", "space_group": "Fm-3m", "property": "the elastic constants, and the bulk, shear and Young's moduli", "method": {"name": "small strains, starting from the crystal as relaxed in vdW-DF2", "program": "VASP 6.6.1", "run_in": "vdW-DF2", "as_run": ["VASP strained the relaxed crystal, in vdW-DF2."], "in_general": "The cell is strained slightly along each independent direction, its atoms are relaxed, and the elastic constants are read from the stresses, in the ground state's own method and magnetic order. The moduli are Hill's means for a dense polycrystal at 0 K. They say how a perfect crystal gives at first, and nothing of when it yields or breaks. Our DFT code, VASP or ABINIT gives the forces and stresses, and our own scripts fit the constants to them. Outside our DFT code they also relax the atoms, and they correct VASP's stress for its cutoff."}, "notes": ["VASP strained the relaxed crystal, in vdW-DF2."], "values": {"bulk_modulus_in_GPa": 144, "shear_modulus_in_GPa": 115, "Young's_modulus_in_GPa": 273}, "structure": {"cell": {"a": 4.576}, "sites": [["Be", "8c", 0.25, 0.25, 0.25], ["B", "4a", 0, 0, 0]], "relaxed_in": "vdW-DF2", "starting_structure": "a measured one from the Crystallography Open Database"}, "notes_on_the_results": {"notes": ["Elastic constants in GPa (atoms relaxed under strains of about 2%): C₁₁ = 259, C₁₂ = 86.8, C₄₄ = 140.", "A polycrystal, by Hill's mean: bulk modulus 144 GPa, shear modulus 115 GPa, Young's modulus 273 GPa, Poisson's ratio 0.18."]}, "run_times": {"this_calculation": ["The learned potential PET-OMat, finite-difference Hessian to precondition DFT's relaxation, 2 runs (3 atoms): 9 s each on 4 vCPUs (AMD EPYC).", "VASP, vdW-DF2 relaxation in a fixed cell for the elastic constants, 2 runs (3 atoms, 23×23×23 k-mesh, 3 steps): 95 to 96 s each on 16 vCPUs (Intel Xeon).", "Together these used 52 vCPU-minutes."]}}